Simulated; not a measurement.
{"formula": "MnAg3Zn12", "space_group": "P4/mmm", "property": "electric field gradients and quadrupole couplings", "method": {"name": "r²SCAN", "program": "dft", "known_error": "In our tests on 74 crystals, none a known magnet or with a U, 83 quadrupole couplings lay typically 10% from the measured ones, but small ones can be far off, and in four salts with nearly degenerate d orbitals Fe's Mössbauer splittings were mostly 1.6 to 3 times too large."}, "notes": ["The gradients are for atoms at rest. Vzz is the tensor's principal value of largest size. A coupling is the size of eQVzz/h, for the isotope's tabulated quadrupole moment Q (Stone, IAEA, INDC(NDS)-0833, 2021). A site's number counts its element's sites in the structure's order.", "The gradients are those of the magnetic state, whose order, uneven filling of the orbitals or slight distortion can give a site a gradient or an asymmetry that the structure's symmetry forbids. Where it makes a site's atoms differ, the largest is given. An NQR line leaves out the hyperfine field of that order, which would split it.", "The remaining notes are on the crystal's structure and ground state.", "r²SCAN can give a metal moments that are too large, or that the real one lacks, and can choose the wrong order."], "caution": "Some of these results are doubtful; see the notes after them.", "values": {"sites": {"Mn": {"Vzz_1e21_V_per_m2": 0.85, "asymmetry": 0.0, "Vzz_axis": "along c", "isotope": "55Mn", "quadrupole_coupling_size_MHz": 6.77, "highest_NQR_line_MHz": 2.03}, "Ag1": {"Vzz_1e21_V_per_m2": null}, "Ag2": {"Vzz_1e21_V_per_m2": null}, "Zn1": {"Vzz_1e21_V_per_m2": 3.11, "asymmetry": 0.0, "isotope": "67Zn", "quadrupole_coupling_size_MHz": 9.18, "highest_NQR_line_MHz": 2.76}, "Zn2": {"Vzz_1e21_V_per_m2": 0.43, "asymmetry": 0.0, "isotope": "67Zn", "quadrupole_coupling_size_MHz": 1.28, "highest_NQR_line_MHz": 0.384}, "Zn3": {"Vzz_1e21_V_per_m2": null}, "Zn4": {"Vzz_1e21_V_per_m2": 0.98, "asymmetry": 0.72, "isotope": "67Zn", "quadrupole_coupling_size_MHz": 2.88, "highest_NQR_line_MHz": 0.799}, "Zn5": {"Vzz_1e21_V_per_m2": null}}}, "structure": {"cell": {"a": 3.892, "c": 15.38}, "sites": [["Mn", "1a", 0, 0, 0], ["Ag", "1b", 0, 0, 0.5], ["Ag", "2g", 0, 0, 0.2456], ["Zn", "1c", 0.5, 0.5, 0], ["Zn", "1d", 0.5, 0.5, 0.5], ["Zn", "2h", 0.5, 0.5, 0.2488], ["Zn", "4i", 0, 0.5, 0.1198], ["Zn", "4i", 0, 0.5, 0.3732]], "relaxed_in": "r²SCAN", "starting_structure": "a calculated one from the Alexandria database"}, "ground_state": {"method": "r²SCAN", "program": "dft", "energy_above_hull_meV_per_atom": 33, "magnetic_order": "antiferromagnetic"}, "notes_on_the_results": {"notes": ["In 10²¹ V/m², Vzz comes out as under 0.005 in size at Ag1, −0.16 (asymmetry 0.00) at Ag2, +0.43 (asymmetry 0.00) at Zn3 and +0.2 (asymmetry 0.42) at Zn5. That isn't given as a value, since it changes much with the k-points.", "By Löwdin's projections, Mn's d orbitals hold 5.91 electrons, and dxy + dx²−y² − (dxz + dyz)/2 − dz² is +0.06, with z along the axis of Vzz. These counts move charge from anions to cations, so they compare only between sites with like neighbours, and to about 0.03 electron. A positive imbalance makes Vzz more positive, but uneven p orbitals, which aren't counted, often outweigh it.", "At Zn1, Zn2 and Zn4, a coarser mesh of k-points may change the gradient by up to a quarter, or by 0.04 × 10²¹ V/m² where it is small."]}, "run_times": {"this_property": ["r²SCAN single point with electric field gradients, 2 runs (32 atoms, spin-polarised): 67 s (128 k-points) and 2.1 min (242 k-points) on 16 vCPUs (AMD EPYC).", "r²SCAN single point (32 atoms, 576 k-points, spin-polarised): 3.8 min on 16 vCPUs (AMD EPYC).", "Together these used 1.9 vCPU-hours."]}}